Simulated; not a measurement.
{"formula": "As2O5", "space_group": "P4_12_12", "property": "effective masses", "method": {"name": "r²SCAN without spin–orbit coupling or phonons, as the bare bands' conductivity masses, averaged over each edge's carriers at 300 K", "program": "The DFT code and BoltzTraP2 26.3.1", "known_error": "We have no test on bands as narrow as its holes', whose masses depend strongly on the functional, and whose real carriers often hop as small polarons, while in our tests the electrons' masses of 12 semiconductors were 8% off HSE06's."}, "notes": ["A carrier's mass is the harmonic mean over directions.", "The distance to the next band is the least at one k-point, among the states within 0.1 eV of the edge.", "A density-of-states mass gives the effective density of states at 300 K, and can lie under the conductivity mass where a band isn't parabolic.", "The remaining notes are on the crystal's structure and ground state.", "A measured crystal that otherwise matches it is reported with a distortion to a lower symmetry, which the calculated one lacks.", "The gap in r²SCAN is typically 20 to 30% too narrow, by our tests."], "values": {"electron_mass_mₑ": 0.4, "electron_masses_by_direction_mₑ": {"in the ab plane": 0.42, "along c": 0.38}, "electron_density_of_states_mass_mₑ": 0.4, "effective_density_of_conduction_states_at_300_K_per_cm3": 6.3e+18, "conduction_bottom_at": "Γ", "distance_to_the_next_conduction_band_eV": 2.0, "hole_mass_mₑ": 5.1, "hole_masses_by_direction_mₑ": {"in the ab plane": 6.5, "along c": 3.5}, "hole_density_of_states_mass_mₑ": 4.5, "effective_density_of_valence_states_at_300_K_per_cm3": 2.4e+20, "valence_top_at": "Γ", "distance_to_the_next_valence_band_eV": 0.0}, "structure": {"cell": {"a": 8.609, "c": 4.634}, "sites": [["As", "4a", 0.0978, 0.0978, 0], ["As", "4a", 0.7159, 0.7159, 0], ["O", "4a", 0.4444, 0.4444, 0], ["O", "8b", 0.0244, 0.7552, 0.6742], ["O", "8b", 0.1554, 0.264, 0.7692]], "relaxed_in": "r²SCAN", "starting_structure": "a measured one from the Crystallography Open Database"}, "ground_state": {"method": "r²SCAN", "program": "dft", "energy_above_hull_meV_per_atom": 0, "magnetic_order": "none"}, "run_times": {"this_property": ["r²SCAN single point with band energies, 6 runs (28 atoms, 24 k-points): from 14 s (bands at 21 k-points) to 70 s (bands at 320 k-points) on 16 vCPUs (AMD EPYC), summing to 3.4 min.", "BoltzTraP2, band interpolation and Boltzmann transport (28 atoms, 3 bands, 183 irreducible k-points): 6 s on 4 vCPUs (AMD EPYC).", "Together these used 54 vCPU-minutes."]}}